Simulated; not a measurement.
{"property": "capture of carriers at a defect's level", "host": "monoclinic HfO₂", "formula": "HfO2", "space_group": "P2_1/c", "defect": "Al on a site of Hf next to W on a site of Hf", "symbol": "Al_Hf–W_Hf", "level": "(+2/+1)", "method": "Every value is calculated by DFT, and not measured, in our plane-wave PAW DFT code. Each is under its method's name: the screened hybrid HSE06; DD-r²SCAN, which is r²SCAN with a share of 1/ε∞ = 0.22 of unscreened exact exchange; the middle-range hybrid HISS; or plain r²SCAN, whose gap is too narrow. The cell has 144 sites, on r²SCAN's lattice, with one mean-value k-point and smooth cutoffs centred on 510 eV (HSE06 and HISS) and 540 eV (DD-r²SCAN and r²SCAN). Each charge's start came from a search of many sites, shapes and spins in r²SCAN and HSE06, on an earlier build. HSE06 relaxed those starts. To find two states that a downhill path joins, one charge's structure is then given the other charge and relaxed. Each method relaxed both states at those spins, and followed each along the line through the minima, with closed shells kept unpolarised. Lower electronic states were searched for at both minima's structures, and not at the other points. The points take a looser SCF tolerance than the default, which moved a test's energy by under 0.2 meV. Where the carrier leaves its orbital on the defect, the difference of the two curves is extended as a straight line. Levels have Kumagai and Oba's correction (Phys. Rev. B 89, 195205), and count from that method's own band edges. The ions beyond the cell are added, as a second vibration that a point charge displaces, to the relaxation energies, Huang–Rhys factors, light, barriers and cross-sections. Cross-sections follow Alkauskas, Yan and Van de Walle (Phys. Rev. B 90, 075202), on each method's anharmonic curves. All take HSE06's electron–phonon coupling with the bands within 26 meV of the edge, uncorrected for the cell's charge, and a point charge's Sommerfeld factor at HSE06's harmonic mean mass. That analysis is by our own code. There is no spin–orbit coupling, dispersion term, vibrational entropy or narrowing of the gap by vibrations.", "lab_check": {"result": "This kind missed most of the marks that were set before it was compared with measurements. Only its levels passed. The figures are HSE06's, mostly for Si, Ge and GaN, and no gate oxide or silicon nitride was checked.", "levels": "Passed in HSE06 and DD-r²SCAN, and missed in the other two. 55 of 57 were found, and missed by 0.13 eV on average (10% of the gap), and by up to 0.67. DD-r²SCAN's missed by 0.13, HISS's by 0.18 and r²SCAN's by 0.28. Differences within a host missed by 0.14 eV, which is 90% of their mean size, though those over 0.2 eV had the right sign in 93% of pairs. The only three in oxides (Ga₂O₃ and ZnO) were all about 0.4 eV too shallow (34 to 71% of their depth). HSE06's gaps of GaN and AlN are 8% too narrow, and the other hybrids' 5 to 16% too wide. Oxides' gaps may be further off.", "relaxation_energies": "Missed. 20 were too large by 0.17 eV on average (53% of the measured mean), as an offset and not a factor, and the other hybrids' were larger still. In GaN about 0.07 eV of that comes from how the measured ones are defined. Changes within a host were good to 28%, and those over 0.1 eV had the right sign in 96% of pairs. Ten phonon energies were 37% too low, largely as they leave out the ions beyond the cell.", "light": "Missed. All 16 energies were too low, by 0.45 eV on average (17%; DD-r²SCAN's missed by 12% and HISS's by 11%) and by up to 1.3 in ZnO, though changes over 0.2 eV within a host all had the right sign. Ten widths in GaN were within 11% on average, but their order was unreliable.", "cross_sections": "Missed badly. 30 of 44 got a value. The 16 that release under three times their relaxation energy were off by a median factor of 10, and by up to 10⁵. The other 14 were off by a median factor of about 6,000, and by up to 10¹⁰ or more, nearly all too low, as were all 7 at attractive centres.", "barriers": "Missed. The cross-sections' own had a value for only 11, which missed by 0.02 eV on average, or as much as their size. Of the 16 classical barriers on the curves, 8 were under 0.1 eV, and the rest were 0.12 to 2.3 eV. So a high barrier or a small cross-section here doesn't show that the real capture is slow."}, "known_error": "A random sample, of 69 levels of 25 defects, was repeated in HSE06 in a cell about twice as large, at one k-point. In gaps over 2 eV the levels moved by 0.3% of the gap on average, the relaxation energies by 1.5% of their mean and the barriers by 5% of theirs. In narrower gaps those were 1.3%, 7% and 27%, the last mostly in a few cases. Cross-sections typically moved under twofold, but at worst by over 10⁵ (in Ge). By the later, fuller set of those repeats, about one in nine distances between the minima, and one in seven Huang–Rhys factors, moved by 10% or more. Searching 26 crossings in all coordinates changed their barriers by about 20% of their mean, and lowered 5 by over 0.1 eV. In a small cell, VASP's HSE06 repeated 172 sums of the two relaxation energies to 0.3% of their mean in the wider gaps, and to 0.5% in the narrower. In one more it ended in another electronic state, and was 55% higher. A barrier that rests on an extended curve is rough. Searching 61 defects again, with three times the random moves, found a lower state at 7 of their 183 stable charges (4%).", "definitions": "Q is the mass-weighted distance along the straight line from the higher charge's minimum (x = 0) to the lower's (x = 1). A charge's relaxation energy is its energy at the other's structure above its own minimum. Its phonon energy is from the cell's curvature along Q about that minimum, and its Huang–Rhys factor counts the phonons in its relaxation. A barrier on the curves is the least classical energy at which the two states meet, with the carrier at its band's edge. Tunnelling or a crossing off the line can make a real activation energy far lower, and a repulsive centre's field adds to it. Marcus's is (released − λ)²/4λ, for the mean relaxation energy λ, where the two are within twofold. A capture is inverted if it releases more than the final charge's relaxation energy. Light's energies are vertical ones, between the level and that band's edge. They're given where they lie in the gap and both charges keep the carrier on the defect, and don't show that it glows. A width is at half height, for a Gaussian. It takes one vibration along the line for all those in the cell, and so is narrower than they would give wherever soft and stiff ones both take part. A cross-section is for direct capture by many phonons alone, into one final structure, and is the coefficient over √(3kT/m), with the density-of-states mass. It leaves out capture through excited or hydrogen-like states, other vibrations, Auger capture and light, so a real one can be far larger. The carrier is taken to be in its band, though many oxides trap holes by themselves. A host's atom between the sites, with an empty site beside it, has sometimes just swung aside by about 1 Å, with its bonds whole. A small v is a vacancy.", "notes_with_values_in_HSE06_unless_they_name_another_method": ["In this host HSE06 traps a hole with no defect, about 0.11 eV from its band's edge. So a defect binds one only by as much as its level is deeper than that.", "Some of these results are doubtful; see the notes after them."], "band_gap_eV": {"HSE06": 5.72, "DD-r²SCAN": 6.58, "HISS": 6.58, "r²SCAN": 4.59}, "level_above_valence_band_eV": {"HSE06": 0.07, "DD-r²SCAN": 0.53, "HISS": 0.54}, "distance_between_the_minima_u½Å": {"HSE06": 3.09, "DD-r²SCAN": 3.38, "HISS": 3.57}, "longest_move_of_an_atom_Å": {"HSE06": 0.13, "DD-r²SCAN": 0.14, "HISS": 0.16}, "part_of_each_relaxation_energy_from_ions_beyond_the_cell_eV": 0.28, "states": [{"charge": 2, "net_spin_μB": 1, "structure_in_HSE06": "One Al lies 0.30 Å from a 7-fold site of Hf, with 6 O at 1.85 to 2.17 Å. One W lies on a 7-fold site of Hf, with 7 O at 1.85 to 2.31 Å. Those two atoms are 3.64 Å apart.", "relaxation_is_a_rough_one_from_an_extended_curve_in": "HSE06, DD-r²SCAN and HISS", "relaxation_energy_eV": {"HSE06": 0.82, "DD-r²SCAN": 1.1, "HISS": 1.22}, "phonon_energy_meV": {"HSE06": 24, "DD-r²SCAN": 25, "HISS": 26}, "Huang_Rhys_factor": {"HSE06": 26.0, "DD-r²SCAN": 36.0, "HISS": 39.0}}, {"charge": 1, "net_spin_μB": 0, "structure_in_HSE06": "One Al lies 0.30 Å from a 7-fold site of Hf, with 6 O at 1.85 to 2.17 Å. One W lies on a 7-fold site of Hf, with 7 O at 1.85 to 2.28 Å. Those two atoms are 3.64 Å apart.", "relaxation_energy_eV": {"HSE06": 1.19, "DD-r²SCAN": 1.33, "HISS": 1.44}, "phonon_energy_meV": {"HSE06": 29, "DD-r²SCAN": 29, "HISS": 29}, "Huang_Rhys_factor": {"HSE06": 35.0, "DD-r²SCAN": 40.0, "HISS": 44.0}}], "electron_capture": {"reaction": "Al_Hf–W_Hf(+2) + e⁻ → Al_Hf–W_Hf(+1)", "centre": "attractive", "energy_released_eV": {"HSE06": 5.65, "DD-r²SCAN": 6.05, "HISS": 6.03}, "barrier_on_the_curves_eV": {"HSE06": "over 2.5", "DD-r²SCAN": "over 2.5", "HISS": "over 2.5"}, "Marcus's_barrier_eV": {"HSE06": "over 2.5", "DD-r²SCAN": "over 2.5", "HISS": "over 2.5"}, "emitted_light_eV": {"HSE06": 4.46, "DD-r²SCAN": 4.71, "HISS": 4.59}, "its_width_at_0_K_eV": {"HSE06": 0.54, "DD-r²SCAN": 0.54, "HISS": 0.55}, "doubts_on_the_cross_section": "In HSE06 the capture releases over three times its relaxation energy, where one vibration gives far too little, and other routes usually take over. An attractive centre often captures much faster through its hydrogen-like states.", "direct_multiphonon_cross_section_at_300_K_cm²": {"HSE06": "under 1e-24", "DD-r²SCAN": "under 1e-24", "HISS": "under 1e-24"}, "in_HSE06": {"coupling_eV_per_u½Å": 0.009, "coupling_taken_at": "Al_Hf–W_Hf(+2)", "Sommerfeld_factor_at_300_K": 21.0}}, "hole_capture": {"reaction": "Al_Hf–W_Hf(+1) + h⁺ → Al_Hf–W_Hf(+2)", "centre": "repulsive", "energy_released_eV": {"HSE06": 0.07, "DD-r²SCAN": 0.53, "HISS": 0.54}, "barrier_rests_on_an_extended_curve_in": "HSE06 and DD-r²SCAN", "barrier_on_the_curves_eV": {"DD-r²SCAN": 0.08}, "Marcus's_barrier_eV": {"HSE06": 0.22, "DD-r²SCAN": 0.1, "HISS": 0.12}, "absorbed_light_that_frees_the_carrier_eV": {"HSE06": 1.26, "DD-r²SCAN": 1.87, "HISS": 1.99}, "direct_multiphonon_cross_section_at_300_K_cm²": {"HSE06": 2.7e-19, "DD-r²SCAN": 2.4e-17, "HISS": 7.2e-18}, "its_range_among_the_hybrids_in_decades": 1.9, "in_HSE06": {"coupling_eV_per_u½Å": 0.091, "coupling_taken_at": "Al_Hf–W_Hf(+2)", "Sommerfeld_factor_at_300_K": 0.0014, "coefficient_at_300_K_cm³_per_s": 1.8e-12, "cross_section_cm²": {"150 K": 4.8e-22, "450 K": 4.1e-18}, "its_activation_energy_near_300_K_eV": 0.2}}, "agreement_between_methods": {"the_level_lies": {"in the gap's lower half": "HSE06, DD-r²SCAN and HISS"}, "the_lower_barrier_on_the_curves_is": {"the hole's": "HSE06, DD-r²SCAN and HISS"}, "the_electron's_capture_is": {"inverted": "HSE06, DD-r²SCAN and HISS"}, "the_hole's_capture_is": {"not inverted": "HSE06, DD-r²SCAN and HISS"}, "range_of_λ_among_the_hybrids_as_percent_of_its_mean": 28}, "atoms_in_HSE06": {"orbital_that_takes_the_carrier": "By Löwdin's projections at x = 0.5 and one k-point, which can make like atoms differ, it has 43% on O15 (mostly p), 11% on O14 (mostly p), 7% on O17 (mostly p), 7% on O16 (mostly p) and 6% on O13 (mostly p), and 20% on the half of the atoms that is furthest from the defect.", "bonds_and_near_distances_that_change_most_Å_from_+2_to_+1": ["Hf3–O15 2.173 → 2.038", "Hf3–O18 2.139 → 2.260", "O15–Hf2 2.227 → 2.128", "Hf1–O15 2.160 → 2.061", "O14–Hf4 2.216 → 2.126", "O12–Hf1 2.094 → 2.173"], "columns": "atom | place at x = 0, in Å from the defect's middle | move to x = 1, in Å | moments at x = 0 and 1, in μB | Bader charges likewise", "nearest_atoms": ["Al1 | -0.19 -1.12 1.42 | -0.01 0.00 0.00 | 0.00 0.00 | 2.59 2.59", "W1 | 0.19 1.12 -1.42 | -0.02 0.00 0.01 | 0.00 0.00 | 3.22 3.22", "O1 | 1.41 -2.03 1.49 | 0.00 0.00 0.00 | 0.00 0.00 | -1.46 -1.46", "O2 | 1.31 -0.17 -2.12 | -0.01 0.00 0.01 | 0.00 0.00 | -1.21 -1.21", "O3 | -1.42 0.40 -0.76 | -0.01 -0.01 0.00 | 0.00 0.00 | -1.23 -1.23", "O4 | 1.71 2.25 -1.14 | -0.01 0.00 0.01 | 0.00 0.00 | -1.25 -1.26", "O5 | 0.51 -0.30 3.00 | 0.00 0.00 0.00 | 0.00 0.00 | -1.44 -1.44", "O6 | 0.75 0.51 0.35 | 0.00 -0.01 0.00 | 0.00 0.00 | -1.30 -1.30", "O7 | -1.29 -2.47 2.40 | 0.01 -0.01 0.00 | 0.00 0.00 | -1.46 -1.47", "O8 | -0.93 -2.16 -0.12 | 0.00 0.00 0.00 | 0.00 0.00 | -1.48 -1.48", "O9 | -0.44 2.54 -2.69 | 0.00 0.00 0.00 | 0.00 0.00 | -1.32 -1.32", "O10 | -1.70 0.09 2.00 | -0.02 -0.02 0.01 | 0.00 0.00 | -1.47 -1.48", "O11 | -0.86 0.16 -3.08 | -0.01 0.00 -0.01 | 0.00 0.00 | -1.34 -1.34", "O12 | -0.84 2.79 -0.21 | -0.02 -0.03 0.00 | 0.00 0.00 | -1.36 -1.37", "Hf1 | -2.33 1.68 0.77 | -0.12 -0.05 0.00 | 0.00 0.00 | 2.77 2.78", "O13 | -3.69 -2.05 1.48 | 0.01 -0.02 0.03 | 0.03 0.00 | -1.34 -1.35", "O14 | -3.77 -0.27 -2.05 | 0.02 0.00 -0.11 | 0.11 0.00 | -1.30 -1.36", "O15 | -4.08 0.47 0.42 | -0.07 0.05 0.02 | 0.69 0.00 | -0.91 -1.36", "O16 | -4.56 -0.19 2.97 | -0.03 -0.06 0.09 | 0.06 0.00 | -1.33 -1.36", "Hf2 | -4.96 1.28 -1.45 | 0.03 -0.06 0.04 | 0.00 0.00 | 2.78 2.78", "O17 | -3.68 3.04 1.51 | 0.02 0.09 0.00 | 0.05 0.00 | -1.34 -1.36", "Hf3 | -5.45 -1.02 1.23 | 0.08 0.09 -0.03 | 0.00 0.00 | 2.78 2.78", "Hf4 | -4.52 -0.96 -4.01 | 0.01 0.01 -0.01 | 0.01 0.00 | 2.78 2.78", "O18 | -6.47 -2.47 2.42 | 0.00 -0.01 0.00 | 0.00 0.00 | -1.40 -1.41"]}, "curves_in_HSE06": {"columns": "x | Q in u½Å | the cell's energy in eV above its own minimum, of Al_Hf–W_Hf(+2) | of Al_Hf–W_Hf(+1). Brackets mark a point that the curve leaves out, as one charge's electrons are changing their state there or before it, and a dash one that wasn't obtained.", "points": ["-1.84 | -5.69 | 2.605 | 6.835", "-1.37 | -4.23 | 1.405 | 4.824", "-0.91 | -2.83 | 0.611 | 3.203", "-0.50 | -1.56 | 0.179 | 2.009", "0.00 | 0.00 | 0.000 | 0.907", "0.25 | 0.77 | 0.037 | 0.516", "0.50 | 1.55 | 0.123 | 0.232", "0.75 | 2.32 | (0.191) | 0.059", "1.00 | 3.09 | (0.211) | 0.000", "1.39 | 4.29 | (0.366) | 0.146", "1.78 | 5.52 | (0.811) | 0.609", "2.18 | 6.74 | (1.586) | 1.410", "2.58 | 7.99 | (2.758) | 2.612"]}, "host_crystal": {"primitive_cell_Å": ["5.1136 0.0000 -0.0068", "0.0000 5.1816 0.0000", "-0.8647 0.0000 5.2237"], "supercell_matrix": [[-1, 2, -1], [1, 2, 1], [2, -1, -1]], "nearest_image_Å": 12.4, "means_over_directions_in_r²SCAN": {"optical_permittivity": 4.55, "static_permittivity": 17.6, "mean_longitudinal_optical_phonon_meV": 83}, "masses_of_one_band_and_valley_in_HSE06": {"electron": {"density_of_states": 1.6, "harmonic_mean": 1.3}, "hole": {"density_of_states": 3.1, "harmonic_mean": 2.7}}}, "notes_on_the_results": {"notes_with_values_in_HSE06_unless_they_name_another_method": ["This Al_Hf–W_Hf(+2) lies 0.35 eV above the lowest that was found at that charge, and so is metastable. The level between the two charges' lowest states is at 0.42 eV from the valence band's edge.", "The search for starts, in HSE06 or r²SCAN, met a state well under its own lowest Al_Hf–W_Hf(+2), at this charge or another, in which the host had rearranged further or another defect had formed. That state wasn't taken as a start.", "In r²SCAN a carrier spread over the cell on relaxing, so there are no values.", "With no defect, this host traps two holes in HSE06 as an O–O bond, and this level is little deeper than that, if at all. "]}, "run_times": ["HSE06 relaxation and search for lower electronic states in our DFT code, 4 runs (144 atoms): 31 to 58 s each on one H100.", "HSE06 in our DFT code: both charges' relaxations, the points of both curves, and the searches for lower electronic states (144 atoms): 254 s on one H100.", "HSE06 relaxation of the perfect supercell, and band edges in the primitive cell, in our DFT code (144 atoms): 19 s on one H200.", "HSE06 electron–phonon couplings with the band edges in our DFT code (144 atoms): 134 s on one H100.", "DD-r²SCAN in our DFT code: both charges' relaxations, the points of both curves, and the searches for lower electronic states (144 atoms): 377 s on one H100.", "DD-r²SCAN relaxation of the perfect supercell, and band edges in the primitive cell, in our DFT code (144 atoms): 17 s on one H200.", "HISS in our DFT code: both charges' relaxations, the points of both curves, and the searches for lower electronic states (144 atoms): 463 s on one H100.", "HISS relaxation of the perfect supercell, and band edges in the primitive cell, in our DFT code (144 atoms): 49 s on one H200.", "r²SCAN in our DFT code: both charges' relaxations, the points of both curves, and the searches for lower electronic states (144 atoms): 1,153 s on 32 vCPUs (AMD EPYC 9755).", "r²SCAN relaxation of the perfect supercell, and band edges in the primitive cell, in our DFT code (144 atoms): 20 s on 32 vCPUs (AMD EPYC)."]}